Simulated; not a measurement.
{"series": "Fluorite oxides with 2 Lu on cation sites and 2 Ta on cation sites, in a cell of 32 formula units, stress-free", "what_changes": "the host", "about": "These values are gathered from the members' own records, and the series may have further members that aren't given here. A pair of members is compared in the methods that have both. The methods disagree on it if two put it in opposite orders, each by more than any stated margin, and it's otherwise too close to tell if one is within that margin. Signs are counted likewise. A percentage is null where the mean size is within the margin. Agreement between methods doesn't show that they're right.", "quantities": [{"quantity": "the monoclinic (P2₁/c) phase's energy over the polar phase's, in meV per formula unit", "methods_and_checks": ["DFT, from structures that the learned potential PET-MAD proposed. Each semilocal functional has its own relaxations, and any other method is a single point on those of r²SCAN+rVV10. The nearest checks against measurements follow, for r²SCAN+rVV10. The tetragonal phase's energy over the monoclinic's at 0 K, against the heats of that change in hot HfO2 and ZrO2: 28% too high on 2 values (mark 30%); the change is 98% off. This missed our marks. Whether the dopants with which one lab found a high remanent polarisation (Y, La, Sr, Ba, Nd, Sm and Er) favour polar over monoclinic HfO2, at 6.25%, more than those with a low one (Al, Ga, In, Mg, Co and Ni): 42 of 42 pairs go the right way. This met our marks. The order within either group wasn't tested. Which way HfO2's phases move with more Y, Sr, Ba, Mg or Ce, against experiment: 5 of 6 go the right way. This met our marks. The wrong one is Mg's."], "members": [{"member": "Hf0.5Zr0.5O2", "r²SCAN+rVV10": -35.4, "r²SCAN": -52.1, "PBEsol": -53.1, "LDA": -41.1, "HSE06": -61.5}, {"member": "HfO2", "r²SCAN+rVV10": -40.0, "r²SCAN": -57.2, "PBEsol": -56.8, "LDA": -45.8, "HSE06": -64.5}, {"member": "ZrO2", "r²SCAN+rVV10": -31.3, "r²SCAN": -47.2, "PBEsol": -49.7, "LDA": -37.0, "HSE06": -58.1}], "agreement": {"margin": 2.0, "all methods": {"on_each_member's_sign": {"agree": 3, "disagree": 0}, "on_each_pair's_order": {"agree": 3, "disagree": 0}}, "r²SCAN against r²SCAN+rVV10": {"on_each_member's_sign": {"agree": 3, "disagree": 0}, "on_each_pair's_order": {"agree": 3, "disagree": 0}, "mean_difference": -16.6, "mean_absolute_difference_as_percent_of_the_mean_size": 46.7, "mean_absolute_difference_in_changes_between_members_as_percent_of_their_mean_size": 14.9}, "PBEsol against r²SCAN+rVV10": {"on_each_member's_sign": {"agree": 3, "disagree": 0}, "on_each_pair's_order": {"agree": 3, "disagree": 0}, "mean_difference": -17.6, "mean_absolute_difference_as_percent_of_the_mean_size": 49.6, "mean_absolute_difference_in_changes_between_members_as_percent_of_their_mean_size": 18.4}, "LDA against r²SCAN+rVV10": {"on_each_member's_sign": {"agree": 3, "disagree": 0}, "on_each_pair's_order": {"agree": 3, "disagree": 0}, "mean_difference": -5.73, "mean_absolute_difference_as_percent_of_the_mean_size": 16.1, "mean_absolute_difference_in_changes_between_members_as_percent_of_their_mean_size": 1.1}, "HSE06 against r²SCAN+rVV10": {"on_each_member's_sign": {"agree": 3, "disagree": 0}, "on_each_pair's_order": {"agree": 3, "disagree": 0}, "mean_difference": -25.8, "mean_absolute_difference_as_percent_of_the_mean_size": 72.5, "mean_absolute_difference_in_changes_between_members_as_percent_of_their_mean_size": 26.4}}}, {"quantity": "the tetragonal (P4₂/nmc) phase's energy over the polar phase's, in meV per formula unit", "methods_and_checks": ["DFT, from structures that the learned potential PET-MAD proposed. Each semilocal functional has its own relaxations, and any other method is a single point on those of r²SCAN+rVV10. The nearest checks against measurements follow, for r²SCAN+rVV10. The tetragonal phase's energy over the monoclinic's at 0 K, against the heats of that change in hot HfO2 and ZrO2: 28% too high on 2 values (mark 30%); the change is 98% off. This missed our marks. Whether the dopants with which one lab found a high remanent polarisation (Y, La, Sr, Ba, Nd, Sm and Er) favour polar over monoclinic HfO2, at 6.25%, more than those with a low one (Al, Ga, In, Mg, Co and Ni): 42 of 42 pairs go the right way. This met our marks. The order within either group wasn't tested. Which way HfO2's phases move with more Y, Sr, Ba, Mg or Ce, against experiment: 5 of 6 go the right way. This met our marks. The wrong one is Mg's."], "members": [{"member": "Hf0.5Zr0.5O2", "r²SCAN+rVV10": 45.1, "r²SCAN": 46.0, "PBEsol": 43.5, "LDA": 33.5, "HSE06": 44.1}, {"member": "HfO2", "note": "Its own record lists a doubt. The cell that is listed as tetragonal is so only on average. It has distorted with the cell's own period, and only 68% of the Hf and Zr that could have eight bonds keep them. An undistorted tetragonal phase would lie higher.", "r²SCAN+rVV10": 65.3, "r²SCAN": 63.9, "PBEsol": 61.4, "LDA": 57.6, "HSE06": 58.1}, {"member": "ZrO2", "r²SCAN+rVV10": 24.0, "r²SCAN": 26.3, "PBEsol": 24.5, "LDA": 10.7, "HSE06": 27.0}], "agreement": {"margin": 2.0, "all methods": {"on_each_member's_sign": {"agree": 3, "disagree": 0}, "on_each_pair's_order": {"agree": 3, "disagree": 0}}, "r²SCAN against r²SCAN+rVV10": {"on_each_member's_sign": {"agree": 3, "disagree": 0}, "on_each_pair's_order": {"agree": 3, "disagree": 0}, "mean_difference": 0.6, "mean_absolute_difference_as_percent_of_the_mean_size": 3.4, "mean_absolute_difference_in_changes_between_members_as_percent_of_their_mean_size": 9.0}, "PBEsol against r²SCAN+rVV10": {"on_each_member's_sign": {"agree": 3, "disagree": 0}, "on_each_pair's_order": {"agree": 3, "disagree": 0}, "mean_difference": -1.67, "mean_absolute_difference_as_percent_of_the_mean_size": 4.5, "mean_absolute_difference_in_changes_between_members_as_percent_of_their_mean_size": 10.7}, "LDA against r²SCAN+rVV10": {"on_each_member's_sign": {"agree": 3, "disagree": 0}, "on_each_pair's_order": {"agree": 3, "disagree": 0}, "mean_difference": -10.9, "mean_absolute_difference_as_percent_of_the_mean_size": 24.3, "mean_absolute_difference_in_changes_between_members_as_percent_of_their_mean_size": 13.6}, "HSE06 against r²SCAN+rVV10": {"on_each_member's_sign": {"agree": 3, "disagree": 0}, "on_each_pair's_order": {"agree": 3, "disagree": 0}, "mean_difference": -1.73, "mean_absolute_difference_as_percent_of_the_mean_size": 8.3, "mean_absolute_difference_in_changes_between_members_as_percent_of_their_mean_size": 24.7}}}, {"quantity": "the polar phase's gap, in eV", "methods_and_checks": ["DFT, from structures that the learned potential PET-MAD proposed. Each semilocal functional has its own relaxations, and any other method is a single point on those of r²SCAN+rVV10. The gap counts a defect's level. The nearest checks against measurements follow. The HSE06 gap, against a film of Hf0.5Zr0.5O2: 6% too high on 1 value (mark 10%). This met our marks."], "members": [{"member": "Hf0.5Zr0.5O2", "r²SCAN+rVV10": 4.18, "r²SCAN": 4.18, "PBEsol": 3.68, "LDA": 3.67, "HSE06": 5.33}, {"member": "HfO2", "r²SCAN+rVV10": 4.22, "r²SCAN": 4.23, "PBEsol": 3.72, "LDA": 3.71, "HSE06": 5.39}, {"member": "ZrO2", "r²SCAN+rVV10": 4.14, "r²SCAN": 4.15, "PBEsol": 3.63, "LDA": 3.63, "HSE06": 5.27}], "agreement": {"margin": 0.03, "all methods": {"on_each_member's_sign": {"agree": 3, "disagree": 0}, "on_each_pair's_order": {"agree": 2, "disagree": 0, "too_close_to_tell": 1}}, "r²SCAN against r²SCAN+rVV10": {"on_each_member's_sign": {"agree": 3, "disagree": 0}, "on_each_pair's_order": {"agree": 2, "disagree": 0, "too_close_to_tell": 1}, "mean_difference": 0.00667, "mean_absolute_difference_as_percent_of_the_mean_size": 0.2, "mean_absolute_difference_in_changes_between_members_as_percent_of_their_mean_size": 12.5}, "PBEsol against r²SCAN+rVV10": {"on_each_member's_sign": {"agree": 3, "disagree": 0}, "on_each_pair's_order": {"agree": 3, "disagree": 0}, "mean_difference": -0.503, "mean_absolute_difference_as_percent_of_the_mean_size": 12.0, "mean_absolute_difference_in_changes_between_members_as_percent_of_their_mean_size": 12.5}, "LDA against r²SCAN+rVV10": {"on_each_member's_sign": {"agree": 3, "disagree": 0}, "on_each_pair's_order": {"agree": 3, "disagree": 0}, "mean_difference": -0.51, "mean_absolute_difference_as_percent_of_the_mean_size": 12.2, "mean_absolute_difference_in_changes_between_members_as_percent_of_their_mean_size": 0.0}, "HSE06 against r²SCAN+rVV10": {"on_each_member's_sign": {"agree": 3, "disagree": 0}, "on_each_pair's_order": {"agree": 3, "disagree": 0}, "mean_difference": 1.15, "mean_absolute_difference_as_percent_of_the_mean_size": 27.5, "mean_absolute_difference_in_changes_between_members_as_percent_of_their_mean_size": 50.0}}}, {"quantity": "the barrier to uniform reversal by the tetragonal structure, in meV per formula unit", "methods_and_checks": ["DFT, from structures that the learned potential PET-MAD proposed. Each semilocal functional has its own relaxations, and any other method is a single point on those of r²SCAN+rVV10. A barrier is its top over the starting state, so it leaves out the larger climb from any lower structure on the way. Barriers have no measured values. The nearest checks against measurements follow, for r²SCAN+rVV10. The steepest slope of a uniform reversal's energy against its polarisation, on the route where it's least, against the coercive fields along c of (111) HfO2 films with Ce, Y or Zr: 7.7 times as large on 5 values (mark 50%). This missed our marks. Films switch by nuclei and moving walls."], "members": [{"member": "Hf0.5Zr0.5O2", "r²SCAN+rVV10": 58.3, "r²SCAN": 57.0, "PBEsol": 55.8, "LDA": 52.1, "HSE06": 54.8}, {"member": "HfO2", "r²SCAN+rVV10": 75.6, "r²SCAN": 74.0, "PBEsol": 70.8, "LDA": 70.6, "HSE06": 69.4}, {"member": "ZrO2", "note": "Its own record lists a doubt. The free path reaches the same state as the route by the tetragonal structure over a lower top whose rows are also in step, so that band's barrier may be only an upper bound. The rest of the free path needn't be uniform, though.", "r²SCAN": 40.9, "PBEsol": 41.2, "LDA": 37.5, "HSE06": 40.0}]}, {"quantity": "the barrier to uniform reversal across the cation planes, in meV per formula unit", "methods_and_checks": ["DFT, from structures that the learned potential PET-MAD proposed. Each semilocal functional has its own relaxations, and any other method is a single point on those of r²SCAN+rVV10. A barrier is its top over the starting state, so it leaves out the larger climb from any lower structure on the way. Barriers have no measured values. The nearest checks against measurements follow, for r²SCAN+rVV10. The steepest slope of a uniform reversal's energy against its polarisation, on the route where it's least, against the coercive fields along c of (111) HfO2 films with Ce, Y or Zr: 7.7 times as large on 5 values (mark 50%). This missed our marks. Films switch by nuclei and moving walls."], "members": [{"member": "Hf0.5Zr0.5O2", "r²SCAN+rVV10": 146.3, "r²SCAN": 159.0, "PBEsol": 149.6, "LDA": 146.8, "HSE06": 177.6}, {"member": "HfO2", "r²SCAN+rVV10": 162.9, "r²SCAN": 176.0, "PBEsol": 165.1, "LDA": 162.1, "HSE06": 193.4}, {"member": "ZrO2", "r²SCAN+rVV10": 128.7, "r²SCAN": 141.0, "PBEsol": 134.0, "LDA": 131.1, "HSE06": 161.6}], "agreement": {"margin": 2.0, "all methods": {"on_each_member's_sign": {"agree": 3, "disagree": 0}, "on_each_pair's_order": {"agree": 3, "disagree": 0}}, "r²SCAN against r²SCAN+rVV10": {"on_each_member's_sign": {"agree": 3, "disagree": 0}, "on_each_pair's_order": {"agree": 3, "disagree": 0}, "mean_difference": 12.7, "mean_absolute_difference_as_percent_of_the_mean_size": 8.7, "mean_absolute_difference_in_changes_between_members_as_percent_of_their_mean_size": 2.3}, "PBEsol against r²SCAN+rVV10": {"on_each_member's_sign": {"agree": 3, "disagree": 0}, "on_each_pair's_order": {"agree": 3, "disagree": 0}, "mean_difference": 3.6, "mean_absolute_difference_as_percent_of_the_mean_size": 2.5, "mean_absolute_difference_in_changes_between_members_as_percent_of_their_mean_size": 9.1}, "LDA against r²SCAN+rVV10": {"on_each_member's_sign": {"agree": 3, "disagree": 0}, "on_each_pair's_order": {"agree": 3, "disagree": 0}, "mean_difference": 0.7, "mean_absolute_difference_as_percent_of_the_mean_size": 0.8, "mean_absolute_difference_in_changes_between_members_as_percent_of_their_mean_size": 9.4}, "HSE06 against r²SCAN+rVV10": {"on_each_member's_sign": {"agree": 3, "disagree": 0}, "on_each_pair's_order": {"agree": 3, "disagree": 0}, "mean_difference": 31.6, "mean_absolute_difference_as_percent_of_the_mean_size": 21.6, "mean_absolute_difference_in_changes_between_members_as_percent_of_their_mean_size": 7.0}}}, {"quantity": "the barrier on the lowest free path found, in meV per formula unit", "methods_and_checks": ["DFT, from structures that the learned potential PET-MAD proposed. Each semilocal functional has its own relaxations, and any other method is a single point on those of r²SCAN+rVV10. A barrier is its top over the starting state, so it leaves out the larger climb from any lower structure on the way. On a free path the rows of atoms needn't reverse in step, so its barrier depends on the cell's size. The main method is r²SCAN+rVV10. The other methods have only the saddle that is highest in the main one. Barriers have no measured values. The nearest checks against measurements follow, for r²SCAN+rVV10. The steepest slope of a uniform reversal's energy against its polarisation, on the route where it's least, against the coercive fields along c of (111) HfO2 films with Ce, Y or Zr: 7.7 times as large on 5 values (mark 50%). This missed our marks. Films switch by nuclei and moving walls."], "members": [{"member": "Hf0.5Zr0.5O2", "note": "Its rows are in step at its top.", "r²SCAN+rVV10": 53.1, "r²SCAN": 51.7, "PBEsol": 51.1, "LDA": 49.0, "HSE06": 49.6}, {"member": "HfO2", "r²SCAN+rVV10": 59.4, "PBEsol": 58.5, "LDA": 57.9}, {"member": "ZrO2", "note": "Its rows are in step at its top.", "r²SCAN+rVV10": 36.8, "r²SCAN": 35.4, "PBEsol": 36.5, "LDA": 33.7, "HSE06": 34.8}]}, {"quantity": "the polarisation that reverses by the tetragonal structure, in μC/cm²", "methods_and_checks": ["DFT, from structures that the learned potential PET-MAD proposed. Each semilocal functional has its own relaxations, and any other method is a single point on those of r²SCAN+rVV10. The nearest checks against measurements follow, for r²SCAN+rVV10. The polarisation by the tetragonal route, against spontaneous ones inferred from Y-doped HfO2 films: 12% off on 3 values (mark 20%). This met our marks. That polarisation, against √3 times the remanent one of (111) HfO2 films with Ce, Y or Zr: 2.1 times as large on 5 values (mark 20%); the changes are 46% off; 2 of 2 go the right way. This missed our marks. A remanent value counts only the part of a film that is polar and switches."], "members": [{"member": "Hf0.5Zr0.5O2", "r²SCAN+rVV10": 53.6, "r²SCAN": 51.7, "PBEsol": 54.2, "LDA": 56.5}, {"member": "HfO2", "r²SCAN+rVV10": 54.0, "r²SCAN": 51.9, "PBEsol": 54.3, "LDA": 56.8}, {"member": "ZrO2", "r²SCAN+rVV10": 53.5, "r²SCAN": 51.4, "PBEsol": 54.3, "LDA": 56.4}], "agreement": {"margin": 0.3, "all methods": {"on_each_member's_sign": {"agree": 3, "disagree": 0}, "on_each_pair's_order": {"agree": 0, "disagree": 0, "too_close_to_tell": 3}}, "r²SCAN against r²SCAN+rVV10": {"on_each_member's_sign": {"agree": 3, "disagree": 0}, "on_each_pair's_order": {"agree": 1, "disagree": 0, "too_close_to_tell": 2}, "mean_difference": -2.03, "mean_absolute_difference_as_percent_of_the_mean_size": 3.8, "mean_absolute_difference_in_changes_between_members_as_percent_of_their_mean_size": 40.0}, "PBEsol against r²SCAN+rVV10": {"on_each_member's_sign": {"agree": 3, "disagree": 0}, "on_each_pair's_order": {"agree": 0, "disagree": 0, "too_close_to_tell": 3}, "mean_difference": 0.567, "mean_absolute_difference_as_percent_of_the_mean_size": 1.1, "mean_absolute_difference_in_changes_between_members_as_percent_of_their_mean_size": 100.0}, "LDA against r²SCAN+rVV10": {"on_each_member's_sign": {"agree": 3, "disagree": 0}, "on_each_pair's_order": {"agree": 1, "disagree": 0, "too_close_to_tell": 2}, "mean_difference": 2.87, "mean_absolute_difference_as_percent_of_the_mean_size": 5.3, "mean_absolute_difference_in_changes_between_members_as_percent_of_their_mean_size": 20.0}}}, {"quantity": "the polarisation that reverses across the cation planes, in μC/cm²", "methods_and_checks": ["DFT, from structures that the learned potential PET-MAD proposed. Each semilocal functional has its own relaxations, and any other method is a single point on those of r²SCAN+rVV10. The nearest checks against measurements follow, for r²SCAN+rVV10. The polarisation by the tetragonal route, against spontaneous ones inferred from Y-doped HfO2 films: 12% off on 3 values (mark 20%). This met our marks. That polarisation, against √3 times the remanent one of (111) HfO2 films with Ce, Y or Zr: 2.1 times as large on 5 values (mark 20%); the changes are 46% off; 2 of 2 go the right way. This missed our marks. A remanent value counts only the part of a film that is polar and switches."], "members": [{"member": "Hf0.5Zr0.5O2", "r²SCAN+rVV10": 67.3, "r²SCAN": 68.6, "PBEsol": 66.9, "LDA": 66.7}, {"member": "HfO2", "r²SCAN+rVV10": 68.0, "r²SCAN": 69.2, "PBEsol": 67.7, "LDA": 67.3}, {"member": "ZrO2", "r²SCAN+rVV10": 66.6, "r²SCAN": 68.1, "PBEsol": 66.4, "LDA": 66.2}], "agreement": {"margin": 0.3, "all methods": {"on_each_member's_sign": {"agree": 3, "disagree": 0}, "on_each_pair's_order": {"agree": 3, "disagree": 0}}, "r²SCAN against r²SCAN+rVV10": {"on_each_member's_sign": {"agree": 3, "disagree": 0}, "on_each_pair's_order": {"agree": 3, "disagree": 0}, "mean_difference": 1.33, "mean_absolute_difference_as_percent_of_the_mean_size": 2.0, "mean_absolute_difference_in_changes_between_members_as_percent_of_their_mean_size": 21.4}, "PBEsol against r²SCAN+rVV10": {"on_each_member's_sign": {"agree": 3, "disagree": 0}, "on_each_pair's_order": {"agree": 3, "disagree": 0}, "mean_difference": -0.3, "mean_absolute_difference_as_percent_of_the_mean_size": 0.4, "mean_absolute_difference_in_changes_between_members_as_percent_of_their_mean_size": 14.3}, "LDA against r²SCAN+rVV10": {"on_each_member's_sign": {"agree": 3, "disagree": 0}, "on_each_pair's_order": {"agree": 3, "disagree": 0}, "mean_difference": -0.567, "mean_absolute_difference_as_percent_of_the_mean_size": 0.8, "mean_absolute_difference_in_changes_between_members_as_percent_of_their_mean_size": 21.4}}}]}